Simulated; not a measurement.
{"what": "Modifying a surface, as before an etch: N replaced by 3 Cl, on bare ZrN(100)", "coverage": "1 exchange in the cell, which is 1.2 per nm², or 1/8 for each (1×1) cell of the unreconstructed face", "series": "The coverage changes, through 1, 2 and 4 in the cell.", "method": "Plane-wave PAW DFT in our DFT code, with a smooth cutoff centred on 570 eV, a shifted 4×4 mesh, a dipole correction, and Gaussian smearing of 0.2 eV, extrapolated to zero. Slabs and gases were relaxed in r²SCAN+rVV10. RPBE and rev-vdW-DF2 are single points on the r²SCAN+rVV10 structures and lattice, and of those only rev-vdW-DF2 has dispersion. The cell keeps the untreated lattice, so a modified layer can be strained. Energies have no zero-point, thermal or spin–orbit terms, and none is a barrier. Each slab's energy had a search for lower electronic states, spin-polarised ones included. Each gas is the lowest of a few shapes, in each functional's own lowest spin, which needn't be the measured ground state.", "starting_surface": "Zr₃₂N₃₂, over 83.8 Å². The slab was cut from the bulk crystal, with 4 atomic layers. The lowest 2 are held at the bulk's places.", "search": "Basin hopping with short anneals, on the learned potentials PET-MAD-XS and PET-MAD-S (1.6), which have no spin, tried 5,771 structures, with the added atoms on the surface, in its bonds and beneath it. The lowest structures with other added elements were also tried here, first on a learned potential. The surface's own atoms could move, but none was added or lost beyond the exchange, which fixes only the net composition. A structure didn't count if a molecule had come off, if two like added atoms had bonded, if one lay among the held atoms, or if it stood over 6 Å above the starting top. DFT calculated 16 of them and relaxed 6, with PET-MAD-S choosing the optimiser's steps. DFT ranked them without spin, apart from the few that had a search for lower states. The lowest in this cell needn't be the real surface's form, nor one that it can reach.", "known_errors": "This surface's values haven't been checked against measurements. On elemental metals, r²SCAN+rVV10 overbound 14 measured adatoms by a mean 12% of their bonds (0.41 eV), and RPBE erred by 5%. Against nine measured enthalpies of reactions among main-group gases, the bare electronic energies were off by a mean 2% (0.16 eV) in r²SCAN+rVV10, 8% in RPBE, 5% in rev-vdW-DF2 and 2% in HSE06. Against four of tungsten's fluorides, which also lack spin–orbit coupling, r²SCAN+rVV10 overbound by a mean 7% (0.9 eV). Removal energies haven't been checked against measurements, and aren't etch rates. They can jump by several eV between coverages, with how well the hole heals. Of about 1,600 whose remaining atoms another calculation also reached, a fifth were over 10% lower with the rest in its lowest known form. RPBE's removal energies can be far below the others'. In one test each on Si, TiN and HfO₂, relaxing the slabs in RPBE at its own volume raised them by 1, 5 and 19% (up to 0.65 eV), which closed under a fifth of that difference. A second search, twice as hard and from another seed, ended over 0.05 eV a cell above or below the first in 3 of 78 plain overlayers, and in 33 of 76 rebuilt layers. Those 33 differed by a median 3% of the mean reaction energy (0.04 eV), and four by over 10%. On the same structures and one k-point, VASP differed from our DFT code by a mean 0.7% in both 173 reaction energies (0.01 eV) and 100 removal energies (0.03 eV).", "lowest_structure_in_r²SCAN+rVV10": "The added atoms lie on the surface, and break none of its back bonds.", "reaction_energies_eV (negative is downhill)": [{"reaction": "N(surface) + 3 HCl(g) → 3 Cl(surface) + NH₃(g)", "mean_from_the_starting_surface": {"r²SCAN+rVV10": -4.92, "RPBE": -3.76, "rev-vdW-DF2": -4.27}, "methods_on_its_sign": "they agree"}, {"reaction": "N(surface) + 3/2 Cl₂(g) → 3 Cl(surface) + 1/2 N₂(g)", "mean_from_the_starting_surface": {"r²SCAN+rVV10": -6.8, "RPBE": -5.67, "rev-vdW-DF2": -6.01}, "methods_on_its_sign": "they agree"}], "taking_off_an_atom": {"about": "The energy to take one atom of the surface into the gas, alone or with ligands from within 5 Å. PET-MAD-S ranked up to 12 unlike atoms that have enough within that reach, mostly with only their own and the nearest others, and DFT relaxed what the easiest of those left behind. That had no further search, so each value is an upper bound on its reaction's energy in this cell. A lone atom was taken from a modified site. Bonds and moves are net changes, since a like atom can drop into the hole. Only these products were tried.", "from_this_surface": [{"leaves_as": "ZrCl(g)", "its_unpaired_electrons_in_r²SCAN+rVV10": 3, "energy_eV": {"r²SCAN+rVV10": 8.33, "RPBE": 7.13, "rev-vdW-DF2": 8.62}, "methods_on_the_sign": "they agree", "bonds_cut": {"Zr–N": 5}, "its_ligands": "It had 1 of its 1 ligand already.", "atoms_tried": 4, "largest_move_of_the_rest_Å": 0.16}], "from_the_starting_surface": [{"leaves_as": "Zr(g)", "its_unpaired_electrons_in_r²SCAN+rVV10": 4, "energy_eV": {"r²SCAN+rVV10": 8.88, "RPBE": 8.31, "rev-vdW-DF2": 9.48}, "methods_on_the_sign": "they agree", "bonds_cut": {"Zr–N": 5}, "atoms_tried": 1, "largest_move_of_the_rest_Å": 0.18}]}, "the_modified_layer": {"about": "All in r²SCAN+rVV10, as means over each group. For the surface's own atoms, two numbers are the values before and after the modification. Bonds are judged by distance. A back bond joins two of the starting surface's atoms, other than H and terminal groups, and counts as broken once it's 25% longer or another atom has gone into it. ICOHP (more negative for a stronger covalent bond, and not a bond energy) and the bond order ICOBI come from our DFT code's own, still provisional projection, and compare only between bonds of the same elements. Bader's charges are left out where their basins are in doubt. Löwdin's depend on the projection, and show only trends.", "added_atoms": [{"atoms": "2 Cl, bonded to 1 Zr", "height_over_those_Å": 2.44, "Bader_charge_e": -0.71, "Löwdin_charge_e": -0.4, "Cl–Zr": {"length_Å": 2.437, "ICOHP_eV": -4.78, "ICOBI": 0.8}}, {"atoms": "1 Cl, bonded to 4 Zr", "height_over_those_Å": 1.66, "Bader_charge_e": -0.8, "Löwdin_charge_e": -0.32, "Cl–Zr": {"length_Å": 2.89, "ICOHP_eV": -1.6, "ICOBI": 0.25}}], "lowest_and_highest_added_atom_over_the_starting_top_Å": [1.55, 2.51], "mean_distance_to_the_nearest_like_added_atom_Å": {"Cl": 4.7}, "the_surface's_atoms": [{"atoms": "6 Zr, bonded to 1 Cl of the added atoms", "rise_Å": 0.1, "Bader_charge_e": [1.99, 1.98], "change_of_Löwdin_charge_e": 0.01, "back_bonds_an_atom": {"before": 5.0, "kept": 4.3, "lost_in_the_exchange": 0.7}, "kept_back_bonds": {"to": "N", "length_Å": [2.264, 2.268], "ICOHP_eV": [-3.7, -3.62], "ICOBI": [0.585, 0.566]}}], "broken_back_bonds_in_the_cell": 0}, "levels_eV": {"work_function_before_and_after": {"r²SCAN+rVV10": [2.29, 4.49], "RPBE": [2.13, 4.39], "rev-vdW-DF2": [2.72, 4.74]}, "its_change": {"r²SCAN+rVV10": 2.2, "RPBE": 2.26, "rev-vdW-DF2": 2.02}}, "other_structures": {"others_that_r²SCAN+rVV10_relaxed_to_within_0.01_to_0.2_eV_a_cell": 4, "some_with_other_sites_or_bonds (which needn't be the next lowest)": [{"r²SCAN+rVV10_energy_above_this_one_eV_a_cell": 0.14, "added_atoms": "2 Cl bonded to 2 Zr; 1 Cl bonded to 4 Zr. Broken bonds of the surface's own: 0."}]}, "structure": {"about": "Relaxed in r²SCAN+rVV10, in Cartesian Å, and without its 32 deepest atoms.", "cell": [[9.154, 0.0, 0.0], [0.0, 9.154, 0.0], [0.0, 0.0, 26.0]], "added": ["Cl 4.58 0.06 11.43", "Cl 4.58 4.53 11.43", "Cl 9.15 2.29 10.47"], "others": ["Zr 4.58 9.12 9.00", "Zr 4.58 4.61 8.99", "N 9.15 6.87 8.87", "N 2.28 4.57 8.87", "N 2.28 0.00 8.87", "N 6.88 0.00 8.87", "N 6.88 4.58 8.87", "Zr 6.78 2.29 8.82", "Zr 2.37 2.29 8.82", "N 4.58 6.87 8.81", "Zr 9.15 9.08 8.81", "Zr 9.15 4.65 8.81", "N 4.58 2.29 8.78", "Zr 2.30 6.87 8.77", "Zr 6.86 6.86 8.77", "N 4.58 9.15 6.66", "N 4.58 4.58 6.65", "N 9.15 9.14 6.63", "N 0.00 4.59 6.62", "N 2.30 2.29 6.62", "N 6.85 2.29 6.62", "N 2.29 6.87 6.62", "N 6.86 6.87 6.62", "Zr 2.30 0.02 6.57", "Zr 2.30 4.56 6.57", "Zr 6.85 4.56 6.57", "Zr 6.85 0.02 6.57", "Zr 9.15 6.87 6.56", "Zr 4.58 2.29 6.55", "Zr 9.15 2.29 6.55", "Zr 4.58 6.87 6.54"]}, "run_times": ["r²SCAN+rVV10 relaxation of the starting surface in our DFT code, with other functionals' single points (64 atoms): 1,320 s on 16 vCPUs (AMD EPYC).", "r²SCAN+rVV10 relaxations of a gas in our DFT code, with other functionals' single points, 6 runs (1 to 4 atoms): 56 to 1,757 s each on 8 vCPUs (AMD EPYC, Intel Xeon).", "relaxations with the treatment undone, on the learned potential PET-MAD-S (1.6): 34 s on 32 vCPUs (Intel Xeon 6975P-C).", "r²SCAN+rVV10 relaxations of the surfaces that products leave behind, in our DFT code, with other functionals' single points, 2 runs (63 to 64 atoms): 515 to 654 s each on 32 vCPUs (AMD EPYC, Intel Xeon).", "basin hopping on the learned potentials PET-MAD-XS and PET-MAD-S (1.6), 2 runs (66 atoms): 508 to 535 s each on 16 vCPUs (Intel Xeon).", "r²SCAN+rVV10 relaxations of a coverage's candidates in our DFT code, with other functionals' single points (66 atoms): 1,554 s on 32 vCPUs (AMD EPYC).", "relaxations with a learned potential, and not DFT (66 atoms): 1 s on one shared H100.", "a look for atoms to remove, on the learned potential PET-MAD-S (1.6): 25 s on 32 vCPUs (AMD EPYC 9755)."]}